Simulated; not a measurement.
{"conductor": "CoSi2 (fluorite)", "boundary": "Σ5 (310)[001] symmetric tilt boundary", "disorientation_deg": 36.9, "guest": "Al in place of Co", "series": ["The resistance that guests add to the Σ5 (310)[001] symmetric tilt boundary of CoSi2 (fluorite)", "The resistance that Al adds to conductors' grain boundaries"], "method": "Landauer transmission at zero bias between two semi-infinite perfect crystals, from plane-wave PAW DFT in our DFT code, in r²SCAN, PBEsol and LAK (the meta-GGA of Lebeda, Aschebrock and Kümmel), all on one structure. The junction's potential comes from a slab of 351 atoms, with about 15 Å or more of each crystal, k-points that span 38 Å or more, a Gaussian smearing of 0.1 eV and no search for lower electronic states. Each crystal's potential comes from a bulk run of its own. The plane waves fade out smoothly around 510 eV in r²SCAN, 390 eV in PBEsol and 570 eV in LAK. The conductance per area, G, is averaged over the electrons' energies at 300 K, with the atoms at rest, and is summed over 336 inequivalent k-points in r²SCAN, which the program refined. With G₁ and G₂ the perfect crystals' ballistic conductances, the specific resistance is 1/G − (1/G₁ + 1/G₂)/2, a formula that takes the arriving electrons' directions to be randomised. 1 fΩ m² is 10⁻¹⁵ Ω m². Those sizes and methods are of the cell with 1.12 guests per nm². The clean boundary has the same cutoffs, in its own repeat.", "structure_found_by": "The clean boundary is flat, ordered and at 0 K. 6,984 trials on interatomic potentials, ranked by the learned potential PET-MAD, proposed its forms, at the crystal's own composition. r²SCAN relaxed the best in a periodic bicrystal, whose boundaries are about 12 Å apart, and this is the lowest that ended soundly, or the simplest that ties with it. It was then set between two perfect crystals at r²SCAN's lattice, which were held at the offset of that bicrystal's grains, and r²SCAN relaxed the 19 Å between them again, in a slab with about 7 Å or more of each. At 1.12 guests per nm², a learned potential proposed the guest's sites, r²SCAN relaxed 7 of them, and the lowest sound one was taken. Every cell was relaxed as a bicrystal with guests at one of its two boundaries, whose grains could part and slide, and then between perfect crystals as the clean one was. The guests are an ordered array, and not a random one. The dilute guest had no moment over 0.1 μB, so no cell has spin.", "tests": "On 15 ordered grain boundaries in 11 conductors, 25 Å of each crystal in the slab changed the resistance by at most 0.5%. Relaxing a region about 10 Å thicker around each of those boundaries changed its resistance by at most 2%. As a second code, SIESTA with TBtrans repeated 200 of our smaller ordered boundaries in PBEsol, on the same structures and by the same formula. Of those, 95 had a guest, and 183 were drawn at random. It gave no result on 2 more. Our DFT code's whole resistance differed from SIESTA's by a median 1.3%, and by at most 20%. In seven null tests, in which the guest was the host's own atom in a shaken supercell, the resistance came within 1.5% of the clean boundary's, and our margin for a real change is twice that. Without the refined run, what the guests add in the main method moved by a median 0.2% of the clean boundary's resistance, and by at most 3%, in 51 cells of 19 cases. A null test at copper's coherent twin was then 3.6% off, so without that run the margin is 7% at a boundary that reflects under a tenth.", "lab_check": "We found no usable measurement of what a known amount of an impurity adds to a boundary's resistance. On elemental metals' clean boundaries this method missed its lab check, as in earlier studies, since real polycrystals resisted up to several times as much.", "doubts": ["Some of these results are doubtful; see the notes after them."], "the_dilute_site": {"about": "In r²SCAN, PBEsol and RPBE, on r²SCAN's structures, scaled to each method's lattice, at a fixed length and at 0 K. A negative energy favours the boundary over the guest's lowest such site in the bulk. In 20 tests, twice the area moved such an energy by about 0.04 eV on average (3 to 6% of the mean size), and by 0.2 eV at most. The lab check above isn't of these energies.", "sort": "in place of Co", "distance_from_the_boundary's_plane_A": 0.19, "segregation_energy_eV": {"r²SCAN": -2.25, "PBEsol": -2.19, "RPBE": -1.96}}, "by_coverage": [{"guests_per_nm2": 1.12, "guests'_spacing_along_their_rows_and_between_those_A": [8.4, 10.6], "doubts": ["Some of these results are doubtful; see the notes after them."], "results": {"r²SCAN": {"specific_resistance_fOhm_m2": 2.51, "conductance_per_fOhm_m2": 0.2657, "perfect_crystal's_ballistic_conductance_per_fOhm_m2": 0.796, "percent_of_channels_reflected": 66.6, "program's_estimate_of_the_k_sum's_error_in_the_conductance_percent": 0.8}, "PBEsol": {"specific_resistance_fOhm_m2": 2.37, "conductance_per_fOhm_m2": 0.277, "perfect_crystal's_ballistic_conductance_per_fOhm_m2": 0.809, "percent_of_channels_reflected": 65.7, "program's_estimate_of_the_k_sum's_error_in_the_conductance_percent": 0.8}, "LAK": {"specific_resistance_fOhm_m2": 2.63, "conductance_per_fOhm_m2": 0.2565, "perfect_crystal's_ballistic_conductance_per_fOhm_m2": 0.787, "percent_of_channels_reflected": 67.4, "program's_estimate_of_the_k_sum's_error_in_the_conductance_percent": 0.9}}, "clean_boundary's_specific_resistance_fOhm_m2": {"r²SCAN": 2.35, "PBEsol": 2.23, "LAK": 2.47}, "added_resistance_fOhm_m2": {"r²SCAN": 0.15, "PBEsol": 0.15, "LAK": 0.16}, "added_as_percent_of_the_clean": {"r²SCAN": 7, "PBEsol": 7, "LAK": 6}, "agreement": "All 3 methods with a value have it raise the resistance, by 6% to 7%.", "in_r²SCAN": {"guest's_neighbours_within_1.25_times_its_shortest_bonds_A": {"Co": [2.44, 2.48, 2.54, 2.7], "Si": [2.45, 2.55, 2.59, 2.59, 2.59, 2.86]}, "widening_over_the_clean_boundary_A": 0.03, "grains'_slide_from_the_start_A": 0.02, "largest_change_in_a_distance_under_3.5_A_from_the_start_A": 0.02, "guest's_Bader_charge_e": 2.06}, "notes_on_the_results": {"doubts": ["In r²SCAN and PBEsol and LAK this cell or the clean one lacks the second, refined self-consistent run, so their difference is less sure."]}}], "the_boundary": {"about": "In r²SCAN, for the clean boundary in the periodic bicrystal. A bond joins unlike atoms within 2.88 Å. An atom is disturbed if its neighbours lie, as a root mean square, over a tenth of the shortest bond from their places in either grain.", "lattice_constants_A": [5.316, 5.316, 5.316], "energy_J_m2": 1.29, "excess_volume_A3_per_A2": 0.22, "repeat's_area_A2": 89.4, "the_boundary's_plane_is": "no mirror or glide plane", "disturbed_atoms_per_nm2": 56.0, "net_bonds_missing_per_nm2": 7.8, "shortest_distances_A": {"bicrystal": {"Co–Co": 2.49, "Co–Si": 2.18, "Si–Si": 2.38}, "bulk": {"Co–Co": 3.76, "Co–Si": 2.3, "Si–Si": 2.66}}}, "structure_at_1.12_guests_per_nm2": {"guest's_place_among_the_atoms_between_counted_from_0": 62, "repeat_in_the_plane_A": [[10.6311, 0.0, 0.0], [0.0, 8.4046, 0.0]], "lower_crystal": {"fills_the_heights_below_A": 3.241, "vectors_A": [[-5.3155, 0.0, 0.0], [0.0, -8.4046, 0.0], [2.6578, -2.5214, 0.8405]], "atoms_A": [["Co", -0.011, 6.865, 1.14], ["Si", 1.318, 6.025, 2.821], ["Si", 3.976, 4.344, 6.183]]}, "atoms_between_A": [["Si", 6.635, 3.501, 3.668], ["Si", 1.323, 3.499, 3.668], ["Si", 3.975, 3.501, 3.667], ["Si", 9.285, 3.499, 3.669], ["Co", 7.959, 7.708, 3.656], ["Co", 2.65, 7.708, 3.657], ["Si", 9.284, 0.986, 4.498], ["Si", 3.981, 0.978, 4.505], ["Si", 6.629, 0.979, 4.505], ["Si", 1.323, 0.985, 4.498], ["Co", -0.011, 5.181, 4.501], ["Co", 5.305, 5.184, 4.497], ["Si", 1.319, 6.867, 5.335], ["Si", 6.627, 6.868, 5.34], ["Si", 9.29, 6.867, 5.334], ["Si", 3.982, 6.867, 5.341], ["Co", 2.657, 2.658, 5.358], ["Co", 7.951, 2.658, 5.359], ["Si", 3.981, 4.35, 6.18], ["Si", 9.277, 4.351, 6.168], ["Si", 1.332, 4.35, 6.166], ["Si", 6.631, 4.353, 6.183], ["Co", 5.306, 0.15, 6.207], ["Co", -0.014, 0.147, 6.175], ["Si", 9.279, 1.817, 7.039], ["Si", 1.324, 1.816, 7.031], ["Co", 2.652, 6.034, 7.027], ["Co", 7.959, 6.042, 7.025], ["Si", 6.636, 1.83, 7.064], ["Si", 3.974, 1.826, 7.055], ["Co", -0.009, 3.518, 7.833], ["Si", 1.311, 7.716, 7.845], ["Si", 9.292, 7.727, 7.857], ["Si", 3.994, 7.689, 7.872], ["Si", 6.617, 7.694, 7.877], ["Co", 5.305, 3.537, 7.887], ["Si", 9.322, 5.227, 8.66], ["Si", 1.299, 5.217, 8.672], ["Si", 3.931, 5.169, 8.715], ["Si", 6.682, 5.173, 8.714], ["Co", 2.633, 0.942, 8.747], ["Co", 7.965, 0.955, 8.766], ["Si", 1.308, 2.661, 9.492], ["Si", 9.294, 2.669, 9.5], ["Si", 3.937, 2.696, 9.505], ["Si", 6.661, 2.717, 9.55], ["Co", -0.005, 6.961, 9.569], ["Co", 5.302, 6.816, 9.64], ["Si", 3.987, 0.125, 10.347], ["Si", 6.598, 0.141, 10.354], ["Co", 8.105, 4.366, 10.416], ["Co", 2.525, 4.331, 10.439], ["Si", 1.298, 0.242, 10.519], ["Si", 9.311, 0.25, 10.53], ["Si", 1.391, 6.19, 11.134], ["Si", 9.228, 6.212, 11.143], ["Si", 3.916, 6.02, 11.189], ["Si", 6.728, 6.064, 11.19], ["Co", 5.253, 1.907, 11.2], ["Co", -0.009, 2.037, 11.287], ["Co", -0.008, 4.623, 11.942], ["Si", 3.956, 3.649, 12.176], ["Al", 6.543, 3.702, 12.23], ["Si", 8.909, 3.084, 12.425], ["Si", 3.462, 1.175, 12.434], ["Si", 7.084, 1.224, 12.437], ["Si", 1.68, 3.07, 12.442], ["Co", 7.982, 7.571, 12.515], ["Co", 2.64, 7.497, 12.528], ["Si", 10.607, 1.351, 13.379], ["Si", 1.31, 5.649, 13.569], ["Si", 9.327, 5.67, 13.569], ["Si", 3.934, 5.842, 13.606], ["Si", 6.731, 5.882, 13.618], ["Co", 5.264, 1.82, 13.681], ["Co", 2.777, 3.994, 14.291], ["Co", 7.902, 4.04, 14.344], ["Si", 1.395, 8.098, 14.419], ["Si", 9.224, 8.099, 14.431], ["Si", 3.995, 8.332, 14.442], ["Si", 6.604, 8.35, 14.438], ["Co", 5.311, 6.609, 15.174], ["Si", 1.369, 2.37, 15.211], ["Si", 9.251, 2.379, 15.221], ["Co", 0.004, 6.486, 15.239], ["Si", 6.656, 2.388, 15.382], ["Si", 3.956, 2.361, 15.423], ["Si", 1.384, 4.837, 16.058], ["Si", 9.26, 4.849, 16.08], ["Si", 4.009, 4.89, 16.1], ["Co", 7.993, 0.656, 16.098], ["Co", 2.612, 0.647, 16.108], ["Si", 6.619, 4.895, 16.111], ["Co", 0.005, 3.178, 16.856], ["Si", 1.299, 7.366, 16.95], ["Si", 9.321, 7.374, 16.946], ["Si", 6.637, 7.394, 16.949], ["Si", 3.985, 7.392, 16.947], ["Co", 5.31, 3.215, 17.021], ["Co", 2.657, 5.7, 17.756], ["Co", 7.969, 5.707, 17.765], ["Si", 9.308, 1.511, 17.781], ["Si", 1.313, 1.509, 17.791], ["Si", 6.654, 1.505, 17.799], ["Si", 3.966, 1.499, 17.809], ["Si", 9.316, 4.019, 18.594], ["Si", 1.312, 4.02, 18.596], ["Co", -0.006, 8.234, 18.628], ["Co", 5.311, 8.23, 18.62], ["Si", 6.659, 4.045, 18.657], ["Si", 3.966, 4.043, 18.661], ["Si", 3.977, 6.547, 19.462], ["Si", 9.297, 6.541, 19.457], ["Si", 6.646, 6.551, 19.466], ["Si", 1.328, 6.54, 19.454], ["Co", 2.64, 2.35, 19.474], ["Co", 7.984, 2.35, 19.469], ["Si", 1.325, 0.659, 20.313], ["Si", 6.646, 0.662, 20.309], ["Si", 3.978, 0.661, 20.312], ["Si", 9.298, 0.661, 20.312], ["Co", -0.003, 4.858, 20.29], ["Co", 5.313, 4.877, 20.317], ["Si", 9.303, 3.185, 21.153], ["Si", 3.982, 3.187, 21.154], ["Si", 1.32, 3.185, 21.155], ["Si", 6.643, 3.186, 21.151], ["Co", 7.974, 7.383, 21.147], ["Co", 2.651, 7.381, 21.146], ["Si", 6.643, 5.708, 21.992], ["Si", 1.32, 5.702, 21.98], ["Si", 9.305, 5.702, 21.98], ["Si", 3.981, 5.707, 21.991], ["Co", 5.313, 1.504, 21.988], ["Co", -0.004, 1.502, 21.993]], "upper_crystal": {"fills_the_heights_above_A": 22.41, "vectors_A": [[5.3155, 0.0, 0.0], [0.0, 8.4046, 0.0], [-2.6578, 2.5214, 0.8405]], "atoms_A": [["Co", 5.312, 8.227, 18.628], ["Si", 3.983, 9.068, 20.308], ["Si", 1.325, 10.749, 23.67]]}}, "notes_on_the_results": {"doubts": ["Few or none of the search's random starts led straight to this form, so a lower one may well exist."]}, "run_times": ["r²SCAN relaxation between two leads, in our DFT code (231 atoms): 19 s on one H200.", "r²SCAN relaxation of a bicrystal and its third vector, in our DFT code (174 atoms): 14 s on one H100.", "r²SCAN relaxation of a bicrystal and its third vector, in our DFT code (174 atoms): 60 s on 32 vCPUs (AMD EPYC).", "r²SCAN relaxation between two leads, in our DFT code (231 atoms): 32 s on one H100.", "r²SCAN transmission in our DFT code, 2 runs (351 atoms): 407 to 470 s each on one H100.", "PBEsol transmission in our DFT code, 2 runs (351 atoms): 323 to 332 s each on one H100.", "LAK transmission in our DFT code, 2 runs (351 atoms): 471 to 472 s each on one H100."]}